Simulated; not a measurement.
{"molecule": "TaF2(OH)", "what": "How difluoro(hydroxo)tantalum ionises, takes up an electron and breaks into ions, in the gas", "formula": "HF2OTa", "ligands": {"OH": "hydroxo"}, "about": "Each species is calculated as one molecule in vacuum, in its lowest form found. Molecules are chosen to fill series, and some have never been made.", "series": ["The ions of MF2(OH), in the gas", "The ions of TaF2X, in the gas", "The ions of TaFₙ(OH), in the gas", "The ions of TaF₃₋ₙ(OH)ₙ, in the gas", "Ions by the loss of F from MF2(OH), in the gas", "Ions by the loss of F from TaF2X, in the gas", "Ions by the loss of F from TaFₙ(OH), in the gas", "Ions by the loss of OH from MF2(OH), in the gas", "Ions by the loss of X from TaF2X, in the gas", "Ions by the loss of OH from TaFₙ(OH), in the gas"], "method": {"program": "PySCF 2.15.1, with density fitting. Our own code converges most of its orbitals, by direct minimisation, moves the atoms, and does some of its sums in a faster order.", "structures": "Relaxed in ωB97X-D3(BJ) and def2-TZVP (def2-SVP on C and H past 12 atoms), with core potentials beyond Kr, and with diffuse s and p functions for an anion. Differences of its forces gave the harmonic vibrations. Hirshfeld's charges and spins rest on spherical, spin-restricted Hartree–Fock atoms in their ground configurations, with fractional fillings.", "search": "A neutral's shapes, conformers and spins were searched with the learned potential OrbMol-v2, and then with DFT. Each ion was relaxed in its likely spins, first in def2-SVP, from the neutral's structure, from forms that the potential proposed and, with up to 8 atoms, from stretched and bent ones. It's the lowest form that any start reached, even if its bonds changed. Other isomers weren't searched for, and may lie lower.", "energies": "Differences of single points on those structures, with all electrons and scalar relativity (X2C), in x2c-TZVPPall with diffuse s, p and d functions (on H, x2c-TZVPall with a diffuse s). Each electronic state is the lowest found in ωB97X-D3(BJ), and the other methods start from it. Open shells are unrestricted, and so is a singlet where that was found to lower it. The main method is ωB97M-V, whose VV10 term is added after convergence, and B2GP-PLYP is a double hybrid. Each species has the spin that is lowest in ωB97M-V, unless all three other functionals put another lower. PBE0, and r²SCAN more so, tend to spread a hole or an extra electron too widely, which makes such ions too stable. An anion counts only if it holds its electron, in ωB97M-V and at its own structure, since the energy of one that doesn't depends on the basis.", "CCSD(T)": "On BHandHLYP's determinant of the same state, in x2c-QZVPPall with diffuse s to f functions (on H, x2c-TZVPPall with diffuse s and p). The empty orbitals are cut to the natural ones with fillings over about 10⁻⁴, and MP2 adds the rest. The valence is correlated, with the outer core of groups 1 to 12 and the filled d shell of groups 13 and 14. It isn't extrapolated to a complete basis.", "shared_terms": "Every method's value includes the same spin–orbit shift, from two-component X2C with Boettger's screening, in a split-valence basis, with 30% exact and 70% non-collinear Slater exchange, whose spin part is scaled where a transition metal's spin would otherwise change. In tests that scaling itself lowered a state by up to 0.14 eV (2% of an ionisation energy), and which states had it isn't recorded. The shift can also miss much of a degenerate level's lowering, which matters most in small radicals of heavy metals. Adiabatic values and thresholds are for 0 K, with the same unscaled zero-point energies. Vertical ones have none. An affinity is positive where the anion lies below the neutral.", "neutrals_whose_search_was_refined_in_PBE0-D3(BJ)_in_dft": ["TaF2", "OH"]}, "checks_against_measurements": ["On 24 measured vertical ionisation energies of transition metals' compounds (d⁰ and d¹⁰ halides and oxides, metallocenes and two carbonyls), ωB97M-V is off by a mean of 0.22 eV (2.3%), which passes the limit of 5% that was set beforehand, as do its trends. It had no case like this one, so this counts as unchecked.", "On 23 measured adiabatic ionisation energies of transition metals' compounds (small oxides, carbonyls, Cp compounds and three monofluorides), ωB97M-V is off by a mean of 0.22 eV (2.9%), which passes the limit of 5% that was set beforehand, as do its trends. It had no case like this one, so this counts as unchecked.", "On 36 measured adiabatic electron affinities of transition metals' compounds (mostly oxides and carbonyls, with only two halides), ωB97M-V is off by a mean of 0.20 eV (9.8%), which passes the limit of 12% that was set beforehand, as do its trends. It had no case like this one, so this counts as unchecked.", "On 14 measured vertical detachment energies (two thirds of them of metal halides' closed-shell anions), ωB97M-V is off by a mean of 0.13 eV (2.7%), but that is too few to judge. It gave no value for 1 more. Its mean signed error is -2.0%, and its largest is 0.22 eV. Its differences between related molecules are 17% off, and 5 of the 5 that are clearly not zero have the right sign. The other methods' mean errors are PBE0-D3(BJ) 11.1% on 14, r²SCAN-D4 15.0% on 14, B2GP-PLYP-D3(BJ) 5.4% on 14, CCSD(T) 1.2% on 14.", "On 16 measured thresholds of dissociative ionisation (of halomethanes, three hydrides and three carbonyls), ωB97M-V is off by a mean of 0.25 eV (2.1%), which passes the limit of 3% that was set beforehand, as do its trends. It had no case like this one, so this counts as unchecked.", "Vertical affinities and the other thresholds have no check of their own."], "check_of_the_search": "120 of these molecules, of up to 25 atoms, were drawn at random and calculated again from other starts, with twice the search. Of 63 main-group ones, 59 kept their ionisation energies and adiabatic affinity within 0.05 eV (about 0.5% of an ionisation energy), and in 1 a value changed by over 0.2 eV or only one search found the ion. Of 57 with a transition metal, 54 kept their ionisation energies and adiabatic affinity within 0.05 eV (about 0.5% of an ionisation energy), and in none a value changed by over 0.2 eV or only one search found the ion.", "check_in_a_second_code": "Psi4 1.11 repeated ωB97M-V's single points for 56 small molecules drawn at random, from its own first guess and with no search for the electronic state. Of 99 adiabatic ionisation energies and affinities, 88 agree within 0.02 eV (about 0.2% of an ionisation energy, or 1% of an affinity), and 9 differ by over 0.1 eV. In 8 of those Psi4's total energies are the higher, as they would be if it stopped in a higher state. The median difference is 0.3 meV. ", "doubts": ["Some of these results are doubtful; see the notes after them."], "ionisation": {"vertical_ionisation_energy": {"eV": {"ωB97M-V": 7.68, "PBE0-D3(BJ)": 7.51, "r²SCAN-D4": 7.37, "B2GP-PLYP-D3(BJ)": 7.57, "CCSD(T)": 7.64}, "agreement": "They agree on its sign, and span 0.31 eV (4% of ωB97M-V's).", "of_which_eV": {"spin–orbit": 0.04}}, "adiabatic_ionisation_energy": {"eV": {"ωB97M-V": 7.58, "PBE0-D3(BJ)": 7.39, "r²SCAN-D4": 7.27, "B2GP-PLYP-D3(BJ)": 7.48, "CCSD(T)": 7.57}, "agreement": "They agree on its sign, and span 0.31 eV (4% of ωB97M-V's).", "of_which_eV": {"zero-point": 0.03, "spin–orbit": 0.03}}, "the_ion's_relaxation_from_the_neutral's_structure_in_ωB97M-V_eV": -0.11, "the_orbital_that_is_emptied_in_ωB97M-V": {"percent_on": {"Ta 5d": 57, "Ta 6s": 41}, "rms_radius_Å": 1.6, "without_that_electron_it_is_a": "doublet"}}, "attachment": {"adiabatic_electron_affinity": {"eV": {"ωB97M-V": 0.42, "PBE0-D3(BJ)": 0.53, "r²SCAN-D4": 0.57, "B2GP-PLYP-D3(BJ)": 0.48, "CCSD(T)": 0.54}, "agreement": "They agree on its sign, and span 0.15 eV (36% of ωB97M-V's).", "of_which_eV": {"zero-point": 0.01, "spin–orbit": -0.04}}, "anion's_vertical_detachment_energy": {"eV": {"ωB97M-V": 1.0, "PBE0-D3(BJ)": 1.03, "r²SCAN-D4": 0.92, "B2GP-PLYP-D3(BJ)": 1.08, "CCSD(T)": 1.15}, "agreement": "They agree on its sign, and span 0.23 eV (23% of ωB97M-V's).", "of_which_eV": {"spin–orbit": -0.07}}, "the_extra_electron's_orbital_in_the_relaxed_anion_in_ωB97M-V": {"percent_on": {"Ta 5d": 82, "Ta 6s": 6, "beyond the free atoms' filled and partly filled shells": 5}, "rms_radius_Å": 1.5, "note": "One of the two states is a broken-symmetry singlet, which can make this orbital too local.", "without_that_electron_it_is_a": "singlet"}, "notes": ["At the neutral's structure, TaF2(OH)⁻ isn't bound in these calculations, so no vertical affinity is given.", "With its dipole of 2.8 D in ωB97M-V, the neutral may hold an electron very weakly at its own structure, farther out than these bases reach."]}, "breaking": {"a_threshold_is": "The least energy that an electron has to bring, for two parts at rest in their lowest forms. An ion can appear later than that, since no barrier or rate of breaking is calculated, and attachment happens only at the molecule's resonances, which aren't calculated either. A negative threshold means that the step gives out energy. To break a bond into neutrals or an ion pair, an electron usually has to excite the molecule first, which can take several eV more than the energy given. Only the breaks that are listed were calculated, and another, such as one within a ligand or the loss of H2 or HX, may need less.", "breaks": [{"parts": [{"species": "TaF(OH)", "name": "fluoro(hydroxo)tantalum", "spins": {"TaF(OH)": "quartet", "TaF(OH)⁺": "triplet", "TaF(OH)⁻": "triplet"}, "in_ωB97M-V_eV": {"adiabatic ionisation energy": 7.27, "adiabatic electron affinity": 1.14}}, {"species": "F", "name": "fluorine atom", "spins": {"F": "doublet", "F⁺": "triplet", "F⁻": "singlet"}, "in_ωB97M-V_eV": {"adiabatic ionisation energy": 17.43, "adiabatic electron affinity": 3.34}}], "thresholds": [{"bond dissociation energy at 0 K": "TaF2(OH) → TaF(OH) + F", "eV": {"ωB97M-V": 6.77, "PBE0-D3(BJ)": 6.37, "r²SCAN-D4": 6.51, "B2GP-PLYP-D3(BJ)": 6.68, "CCSD(T)": 6.66}, "agreement": "They agree on its sign, and span 0.40 eV (6% of ωB97M-V's).", "of_which_eV": {"zero-point": -0.05, "spin–orbit": 0.08}}, {"dissociative ionisation": "e⁻ + TaF2(OH) → TaF(OH)⁺ + F + 2 e⁻", "eV": {"ωB97M-V": 14.04, "PBE0-D3(BJ)": 13.74, "r²SCAN-D4": 13.83, "B2GP-PLYP-D3(BJ)": 13.97, "CCSD(T)": 14.05}, "agreement": "They agree on its sign, and span 0.31 eV (2% of ωB97M-V's).", "of_which_eV": {"zero-point": -0.03, "spin–orbit": -0.07}, "dissociation_energy_of_TaF2(OH)⁺_into_these_in_ωB97M-V_eV": 6.46}, {"dissociative ionisation": "e⁻ + TaF2(OH) → TaF(OH) + F⁺ + 2 e⁻", "eV": {"ωB97M-V": 24.2, "PBE0-D3(BJ)": 23.8, "r²SCAN-D4": 24.04, "B2GP-PLYP-D3(BJ)": 24.05, "CCSD(T)": 23.98}, "agreement": "They agree on its sign, and span 0.40 eV (2% of ωB97M-V's).", "of_which_eV": {"zero-point": -0.05, "spin–orbit": 0.08}, "dissociation_energy_of_TaF2(OH)⁺_into_these_in_ωB97M-V_eV": 16.62}, {"dissociative attachment": "e⁻ + TaF2(OH) → TaF(OH)⁻ + F", "eV": {"ωB97M-V": 5.63, "PBE0-D3(BJ)": 5.53, "r²SCAN-D4": 5.79, "B2GP-PLYP-D3(BJ)": 5.67, "CCSD(T)": 5.57}, "agreement": "They agree on its sign, and span 0.26 eV (5% of ωB97M-V's).", "of_which_eV": {"zero-point": -0.08, "spin–orbit": 0.06}, "dissociation_energy_of_TaF2(OH)⁻_into_these_in_ωB97M-V_eV": 6.06}, {"dissociative attachment": "e⁻ + TaF2(OH) → TaF(OH) + F⁻", "eV": {"ωB97M-V": 3.44, "PBE0-D3(BJ)": 3.15, "r²SCAN-D4": 3.23, "B2GP-PLYP-D3(BJ)": 3.32, "CCSD(T)": 3.32}, "agreement": "They agree on its sign, and span 0.29 eV (8% of ωB97M-V's).", "of_which_eV": {"zero-point": -0.05, "spin–orbit": 0.08}, "dissociation_energy_of_TaF2(OH)⁻_into_these_in_ωB97M-V_eV": 3.86}, {"ion pair": "e⁻ + TaF2(OH) → TaF(OH)⁺ + F⁻ + e⁻", "eV": {"ωB97M-V": 10.71, "PBE0-D3(BJ)": 10.52, "r²SCAN-D4": 10.54, "B2GP-PLYP-D3(BJ)": 10.62, "CCSD(T)": 10.71}, "agreement": "They agree on its sign, and span 0.19 eV (2% of ωB97M-V's).", "of_which_eV": {"zero-point": -0.03, "spin–orbit": -0.07}}]}, {"parts": [{"species": "TaF2", "name": "tantalum difluoride", "spins": {"TaF2": "quartet", "TaF2⁺": "triplet", "TaF2⁻": "triplet"}, "in_ωB97M-V_eV": {"adiabatic ionisation energy": 7.99, "adiabatic electron affinity": 1.52}}, {"species": "OH", "name": "hydroxyl radical", "spins": {"OH": "doublet", "OH⁺": "triplet", "OH⁻": "singlet"}, "in_ωB97M-V_eV": {"adiabatic ionisation energy": 12.98, "adiabatic electron affinity": 1.7}}], "thresholds": [{"bond dissociation energy at 0 K": "TaF2(OH) → TaF2 + OH", "eV": {"ωB97M-V": 5.69, "PBE0-D3(BJ)": 5.32, "r²SCAN-D4": 5.36, "B2GP-PLYP-D3(BJ)": 5.64, "CCSD(T)": 5.6}, "agreement": "They agree on its sign, and span 0.37 eV (7% of ωB97M-V's).", "of_which_eV": {"zero-point": -0.12, "spin–orbit": 0.09}}, {"dissociative ionisation": "e⁻ + TaF2(OH) → TaF2⁺ + OH + 2 e⁻", "eV": {"ωB97M-V": 13.68, "PBE0-D3(BJ)": 13.42, "r²SCAN-D4": 13.39, "B2GP-PLYP-D3(BJ)": 13.67, "CCSD(T)": 13.71}, "agreement": "They agree on its sign, and span 0.32 eV (2% of ωB97M-V's).", "of_which_eV": {"zero-point": -0.1, "spin–orbit": -0.04}, "dissociation_energy_of_TaF2(OH)⁺_into_these_in_ωB97M-V_eV": 6.11}, {"dissociative ionisation": "e⁻ + TaF2(OH) → TaF2 + OH⁺ + 2 e⁻", "eV": {"ωB97M-V": 18.67, "PBE0-D3(BJ)": 18.27, "r²SCAN-D4": 18.36, "B2GP-PLYP-D3(BJ)": 18.57, "CCSD(T)": 18.52}, "agreement": "They agree on its sign, and span 0.40 eV (2% of ωB97M-V's).", "of_which_eV": {"zero-point": -0.16, "spin–orbit": 0.09}, "dissociation_energy_of_TaF2(OH)⁺_into_these_in_ωB97M-V_eV": 11.09}, {"dissociative attachment": "e⁻ + TaF2(OH) → TaF2⁻ + OH", "eV": {"ωB97M-V": 4.17, "PBE0-D3(BJ)": 4.11, "r²SCAN-D4": 4.29, "B2GP-PLYP-D3(BJ)": 4.25, "CCSD(T)": 4.14}, "agreement": "They agree on its sign, and span 0.18 eV (4% of ωB97M-V's).", "of_which_eV": {"zero-point": -0.12, "spin–orbit": 0.07}, "dissociation_energy_of_TaF2(OH)⁻_into_these_in_ωB97M-V_eV": 4.6}, {"dissociative attachment": "e⁻ + TaF2(OH) → TaF2 + OH⁻", "eV": {"ωB97M-V": 3.99, "PBE0-D3(BJ)": 3.74, "r²SCAN-D4": 3.75, "B2GP-PLYP-D3(BJ)": 3.9, "CCSD(T)": 3.82}, "agreement": "They agree on its sign, and span 0.25 eV (6% of ωB97M-V's).", "of_which_eV": {"zero-point": -0.12, "spin–orbit": 0.09}, "dissociation_energy_of_TaF2(OH)⁻_into_these_in_ωB97M-V_eV": 4.41}, {"ion pair": "e⁻ + TaF2(OH) → TaF2⁺ + OH⁻ + e⁻", "eV": {"ωB97M-V": 11.98, "PBE0-D3(BJ)": 11.84, "r²SCAN-D4": 11.77, "B2GP-PLYP-D3(BJ)": 11.93, "CCSD(T)": 11.93}, "agreement": "They agree on its sign, and span 0.21 eV (2% of ωB97M-V's).", "of_which_eV": {"zero-point": -0.1, "spin–orbit": -0.04}}]}], "notes": ["In ωB97M-V the lowest dissociative ionisation here is e⁻ + TaF2(OH) → TaF2⁺ + OH + 2 e⁻, at 13.68 eV. It's the lowest in the other methods too.", "In ωB97M-V the lowest dissociative attachment here is e⁻ + TaF2(OH) → TaF(OH) + F⁻, at 3.44 eV. It's the lowest in the other methods too."]}, "structures": [{"species": "TaF2(OH)", "spin": "singlet", "spins_relaxed": ["singlet", "triplet"], "starts_relaxed": {"by the learned potential": 50, "by DFT": 10}, "in_ωB97X-D3(BJ)": {"parts": [{"part": "Ta", "count": 1, "Hirshfeld_charge_e": 0.54}, {"part": "F", "count": 2, "distances_Å": {"Ta–F": 1.855}, "Hirshfeld_charge_e": -0.22}, {"part": "OH", "count": 1, "distances_Å": {"Ta–O": 1.84}, "Hirshfeld_charge_e": -0.1}], "angles_degrees": {"F–Ta–F": [120], "F–Ta–O": [120]}, "zero_point_energy_eV": 0.441, "harmonic_wavenumbers_cm⁻¹": "104 136 159 212 303 696 698 788 4016", "atoms_Å": "Ta 0.000 0.000 0.000; F -0.547 -1.698 0.508; F -1.209 1.407 0.045; O 1.736 0.280 -0.543; H 2.636 0.432 -0.816"}}, {"species": "TaF2(OH)⁺", "spin": "doublet", "⟨S²⟩_in_ωB97M-V": 0.75, "starts_relaxed": {"by the learned potential": 22, "by DFT": 7}, "in_ωB97X-D3(BJ)": {"parts": [{"part": "Ta", "count": 1, "Hirshfeld_charge_e": 1.23, "Hirshfeld_spin": 0.98}, {"part": "F", "count": 2, "distances_Å": {"Ta–F": 1.822}, "Hirshfeld_charge_e": -0.13, "Hirshfeld_spin": 0.01}, {"part": "OH", "count": 1, "distances_Å": {"Ta–O": 1.804}, "Hirshfeld_charge_e": 0.03, "Hirshfeld_spin": 0.01}], "angles_degrees": {"F–Ta–F": [122], "F–Ta–O": [119]}, "zero_point_energy_eV": 0.466, "harmonic_wavenumbers_cm⁻¹": "54 165 173 336 540 764 766 876 3844", "atoms_Å": "Ta 0.000 0.000 0.000; F -1.542 -0.701 0.671; F 1.239 -1.037 -0.842; O 0.311 1.767 0.188; H 0.479 2.712 0.290"}}, {"species": "TaF2(OH)⁻", "spin": "doublet", "⟨S²⟩_in_ωB97M-V": 0.76, "spins_relaxed": ["doublet", "quartet"], "starts_relaxed": {"by the learned potential": 44, "by DFT": 14}, "in_ωB97X-D3(BJ)": {"parts": [{"part": "Ta", "count": 1, "Hirshfeld_charge_e": -0.05, "Hirshfeld_spin": 0.92}, {"part": "F", "count": 2, "distances_Å": {"Ta–F": 1.916}, "Hirshfeld_charge_e": -0.32, "Hirshfeld_spin": 0.01}, {"part": "OH", "count": 1, "distances_Å": {"Ta–O": 1.963}, "Hirshfeld_charge_e": -0.32, "Hirshfeld_spin": 0.05}], "angles_degrees": {"F–Ta–F": [147], "F–Ta–O": [106, 107]}, "zero_point_energy_eV": 0.434, "harmonic_wavenumbers_cm⁻¹": "113 123 127 456 572 582 612 684 3727", "atoms_Å": "Ta 0.000 0.000 0.000; F -0.087 -1.742 0.794; F -0.871 1.687 -0.262; O 1.616 0.032 -1.114; H 2.375 0.361 -0.611"}}], "notes_on_the_results": {"doubts": ["The methods disagree on the spin of TaF(OH): the doublet is lower in ωB97M-V, by up to 0.16 eV. The relaxed TaF(OH) is taken as the quartet in every method.", "The methods disagree on the spin of TaF(OH)⁻: the singlet is lower in r²SCAN-D4, by up to 0.08 eV. The relaxed TaF(OH)⁻ is taken as the triplet in every method.", "The methods disagree on the spin of TaF2: the doublet is lower in ωB97M-V, by up to 0.05 eV. The relaxed TaF2 is taken as the quartet in every method.", "The methods disagree on the spin of TaF2⁻: the singlet is lower in r²SCAN-D4, by up to 0.10 eV. The relaxed TaF2⁻ is taken as the triplet in every method.", "In ωB97M-V, TaF2(OH) at the anion's structure is a mixture of spins (⟨S²⟩ is 0.42, against 0.00 for a pure singlet), and no energy is corrected for that."]}, "run_times": ["search over shapes, conformers and spins, with the learned potential OrbMol-v2, 2 runs (4 to 5 atoms): 15 to 22 s each on 4 vCPUs (AMD EPYC, Intel Xeon).", "ωB97X-D3(BJ) relaxations of a neutral species, with its vibrations, and its single points in four functionals and with spin–orbit coupling, and its ions at that structure, its Hartree–Fock orbitals and its dipole in small fields, in PySCF, 5 runs (1 to 5 atoms): 14 to 907 s each on 4 vCPUs (AMD EPYC).", "CCSD(T) in a quadruple-zeta basis, in PySCF, 5 runs (5 atoms): 102 to 623 s each on 16 vCPUs (AMD EPYC).", "search over the ions' shapes, conformers and spins, with the learned potential OrbMol-v2, 3 runs (3 to 5 atoms): 21 to 31 s each on 4 vCPUs (AMD EPYC).", "ωB97X-D3(BJ) relaxations of a cation, with its vibrations, and its single points in four functionals and with spin–orbit coupling, in PySCF, 5 runs (1 to 5 atoms): 10 to 385 s each on 4 vCPUs (AMD EPYC).", "ωB97X-D3(BJ) relaxations of an anion, with its vibrations, and its single points in four functionals and with spin–orbit coupling, in PySCF, 5 runs (1 to 5 atoms): 13 to 952 s each on 4 vCPUs (AMD EPYC).", "CCSD(T) in a quadruple-zeta basis, in PySCF, 12 runs (3 to 4 atoms): 85 to 283 s each on 8 vCPUs (AMD EPYC, Intel Xeon).", "CCSD(T) in a quadruple-zeta basis, in PySCF, 6 runs (1 to 2 atoms): 7 to 8 s each on 4 vCPUs (AMD EPYC).", "a repeat of a neutral's Hartree–Fock orbitals, in PySCF (5 atoms): 8 s on 16 vCPUs (AMD EPYC).", "a repeat of two charges' ωB97M-V single points, for the orbital between them, in PySCF (5 atoms): 46 s on 4 vCPUs (AMD EPYC)."]}